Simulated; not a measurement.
{"formula": "CsAuCl2", "space_group": "R-3m", "property": "effective masses", "method": {"name": "r²SCAN+rVV10 without spin–orbit coupling or phonons, as the bare bands' conductivity masses, averaged over each edge's carriers at 300 K", "program": "The DFT code and BoltzTraP2 26.3.1", "known_error": "We have no test on bands as narrow as its holes', whose masses depend strongly on the functional, and whose real carriers often hop as small polarons, while in our tests the electrons' masses of 12 semiconductors were 8% off HSE06's."}, "notes": ["A carrier's mass is the harmonic mean over directions.", "The distance to the next band is the least at one k-point, among the states within 0.1 eV of the edge.", "Spin–orbit coupling on its heavy atoms can change the masses markedly.", "Spin–orbit coupling splits a degenerate valence top, and can make the holes' density-of-states mass lighter.", "Coordinates of k are in the reciprocal axes of the conventional cell.", "The remaining notes are on the crystal's structure and ground state.", "In our tests on compounds of Rh, Ir, Pd, Pt or Au with oxygen or a halogen, the gap in r²SCAN+rVV10 was typically 30 to 50% narrower than HSE06's, which may itself be too wide.", "With spin–orbit coupling a gap in r²SCAN+rVV10 is usually too narrow, so it needn't be nearer the real one than the gap without."], "structure": {"cell": {"a": 5.621, "c": 20.693}, "sites": [["Cs", "3a", 0, 0, 0], ["Au", "3b", 0, 0, 0.5], ["Cl", "6c", 0, 0, 0.3905]], "relaxed_in": "r²SCAN+rVV10", "starting_structure": "a calculated one from the Alexandria database"}, "values": {"electron_mass_mₑ": 0.85, "electron_masses_by_direction_mₑ": {"in the ab plane": 1.1, "along c": 0.58}, "electron_density_of_states_mass_mₑ": 0.86, "effective_density_of_conduction_states_at_300_K_per_cm3": 2e+19, "conduction_bottom_at": "Γ", "distance_to_the_next_conduction_band_eV": 2.65, "hole_mass_mₑ": 3.2, "hole_masses_by_direction_mₑ": {"in the ab plane": 7.9, "along c": 1.4}, "hole_density_of_states_mass_mₑ": 6.5, "effective_density_of_valence_states_at_300_K_per_cm3": 4.2e+20, "valence_top_at": "zone-boundary point k = (0, 0, 1.5)", "distance_to_the_next_valence_band_eV": 0.0}, "ground_state": {"method": "r²SCAN+rVV10", "program": "dft", "energy_above_hull_meV_per_atom": 167, "magnetic_order": "none"}, "notes_on_the_results": {"notes": ["Two bands meet at the valence top, to within 5 meV."]}, "run_times": {"this_property": ["r²SCAN+rVV10 single point with band energies (4 atoms, 4×4×4 k-mesh, bands at 40 k-points): 15 s on 4 vCPUs (Intel Xeon).", "r²SCAN+rVV10 single point with band energies, 4 runs (4 atoms, 4×4×4 k-mesh): from 5 s (bands at 255 k-points) to 19 s (bands at 320 k-points) on 16 vCPUs, summing to 44 s.", "BoltzTraP2, band interpolation and Boltzmann transport (4 atoms, 3 bands, 507 irreducible k-points): 7 s on 4 vCPUs (AMD EPYC).", "Together these used 13 vCPU-minutes."]}}